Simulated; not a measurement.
{"material": "ZrNi₂Si₂ on diamond(110)", "family": "contacts to diamond", "design": {"semiconductor": "diamond", "face": "(110)", "contact": "ZrNi2Si2", "termination": null}, "name": "ZrNi₂Si₂ on diamond(110)", "semiconductor": "diamond", "semiconductor_face": "(110)", "contact": "ZrNi2Si2", "contact_structure": "relaxed from COD 1530965", "contact_space_group": "I4/mmm", "spin": "none, so any magnetic order is left out", "terminating_element": null, "segregated_element": null, "method": "Periodic cells of alternating semiconductor and contact, each with two interfaces and its own orientation of the contact, which takes the strain. The learned potential PET-MAD chose each cell's endings and arrangement. Our DFT code then relaxed all but the semiconductor's middle in r²SCAN (PAW, 480 eV). A barrier joins r²SCAN's Fermi level to the bulk's HSE06 band edges through the electrostatic potential in that middle, with spin–orbit coupling in the valence edge. It and the interface energy are means of the cell's two interfaces. The interface energy is against the bulk semiconductor and the strained contact, whose strain energy is the learned potential's, at the chemical potentials given, which are in the middle of any range that is left free, and against the pure element for any added atoms. That with no reservoir has each cell at the potentials that favour it least, of those that the two crystals allow. A relaxation has settled once its forces are under 0.12 eV/Å and the next step promises under 0.03 eV, or once they are under 0.35 eV/Å and two steps have gained under 0.03 eV.", "check_against_measurements": {"summary": "This method failed its comparison with measurements on such contacts. Against published hole barriers of 38 contacts on bare or terminated diamond, it was 0.62 eV off (root mean square), and 0.31 eV too high on average. The difference between two contacts or terminations was 0.66 eV off, which ties with the 0.67 eV of predicting none. Compounds and interface energies are unchecked. That comparison came before terminated faces were made to keep their order, and a rerun of most of those cases was no better. The calculated gap is 5.30 eV, against a measured 5.47 (as quoted by Baumann and Nemanich, Journal of Applied Physics 83, 2072, 1998). So these values are this method's, and aren't known to be a real contact's.", "properties": {}}, "notes": ["every interface is clean and at 0 K; the search lets the outer 3 to 4 Å of each crystal mix, which for a reactive metal can take up most or all of the contact, as that may be only 11 Å thick", "the search is short and can miss the lowest arrangement, and the barriers have no image lowering or band bending", "the k-mesh is shifted to leave out the zone's centre, so states at a band's very edge aren't sampled; a negative barrier means that the Fermi level lies in the band, and its size is rough", "VASP supplied the band edges' small steps from the k-mesh to the true extrema, and the spin–orbit shift"], "electron_barrier_eV": 4.29, "hole_barrier_eV": 1.0, "hse06_band_gap_eV": 5.3, "interface_energy_J_per_m2": 4.18, "interface_energy_with_no_reservoir_J_per_m2": 5.44, "values_are": "means over the cells", "cells_without_a_result": 0, "barrier_standard_error_eV": 0.08, "barrier_standard_error_is": "from the 0.14 eV by which such a contact's cells usually scatter", "chemical_potentials_against_the_elements_eV": {"C": 0.0, "Zr": -1.41, "Ni": -0.71, "Si": -0.71}, "cells": [{"contact_face": "(001)", "contact_strains_percent": [0.7, -5.1], "area_angstrom2": 53.8, "formula": "C145Ni24Si24Zr16", "electron_barrier_eV": 4.32, "hole_barrier_eV": 0.97, "interface_energy_J_per_m2": 4.15, "rough_electron_barriers_at_the_semiconductors_upper_and_lower_faces_from_the_field_in_its_middle_eV": [4.43, 4.21], "k_mesh": [4, 4, 1], "largest_force_eV_per_angstrom": 0.293, "relaxation_settled": true, "thickest_mixed_layer_angstrom": 0.0, "contact_atoms": 64, "contact_atoms_over_3.6_angstrom_from_the_semiconductors": 45, "structure_from_the_learned_potential": {"lattice_angstrom": [[0.0, 7.121, 0.0], [-7.553, 0.0, 0.0], [0.633, -2.378, 32.234]], "species": ["Ni", "Ni", "Ni", "Ni", "Ni", "Ni", "Ni", "Ni", "Si", "Si", "Si", "Si", "Zr", "Zr", "Zr", "Zr", "C", "C", "C", "C", "C", "C", "C", "C", "C", "C", "C", "C", "C", "C", "C", "C", "C", "C", "C", "C", "C", "C", "C", "C", "C", "C", "C", "C", "C", "C", "C", "C", "C", "C", "C", "C", "C", "C", "C", "C", "C", "C", "C", "C", "C", "C", "C", "C", "C", "C", "C", "C", "C", "C", "C", "C", "C", "C", "C", "C", "C", "C", "C", "C", "C", "C", "C", "C", "C", "C", "C", "C", "C", "C", "C", "C", "C", "C", "C", "C", "C", "C", "C", "C", "C", "C", "C", "C", "C", "C", "C", "C", "C", "C", "C", "C", "C", "C", "C", "C", "C", "C", "C", "C", "C", "C", "C", "C", "C", "C", "C", "C", "C", "C", "C", "C", "C", "C", "C", "C", "C", "C", "C", "C", "C", "C", "C", "C", "C", "C", "C", "C", "C", "C", "C", "C", "C", "C", "C", "C", "C", "C", "C", "C", "C", "Zr", "Zr", "Zr", "Zr", "Si", "Si", "Si", "Si", "Ni", "Ni", "Ni", "Ni", "Ni", "Ni", "Ni", "Ni", "Si", "Si", "Si", "Si", "Zr", "Zr", "Zr", "Zr", "Si", "Si", "Si", "Si", "Ni", "Ni", "Ni", "Ni", "Ni", "Ni", "Ni", "Ni", "Si", "Si", "Si", "Si", "Zr", "Zr", "Zr", "Zr", "Si", "Si", "Si", "Si"], "cartesian_positions_angstrom": [[0.0, 6.967, -11.321], [-0.0, 3.406, -11.32], [-1.973, 5.192, -11.051], [-1.973, 1.633, -11.052], [-5.58, 1.632, -11.05], [-5.58, 5.192, -11.049], [-3.777, 3.407, -10.986], [-3.777, 6.968, -10.986], [0.0, 1.628, -9.998], [-0.0, 5.189, -9.998], [-3.774, 1.613, -9.55], [-3.774, 5.173, -9.549], [-5.946, 6.999, -8.696], [-5.948, 3.438, -8.696], [-1.61, 3.443, -8.691], [-1.608, 7.005, -8.697], [-6.281, 1.778, -6.964], [-1.28, 5.35, -6.954], [-6.274, 5.335, -6.958], [-1.276, 1.774, -6.957], [-7.557, 2.621, -6.953], [0.006, 6.186, -6.958], [-5.032, 2.617, -6.854], [-2.528, 6.192, -6.86], [-5.03, 6.184, -6.853], [-2.526, 2.61, -6.855], [-3.772, 5.42, -6.842], [-3.78, 1.848, -6.856], [-6.298, 0.88, -5.694], [-0.01, 3.554, -5.692], [-6.303, 4.432, -5.687], [0.001, 7.111, -5.691], [-1.263, 4.44, -5.692], [-1.254, 0.873, -5.685], [-3.779, 4.421, -5.684], [-3.78, 0.864, -5.687], [-5.039, 3.561, -5.646], [-2.521, 0.002, -5.645], [-5.037, 0.008, -5.651], [-2.518, 3.562, -5.657], [-7.555, 2.675, -4.413], [-6.295, 1.784, -4.413], [-7.56, 6.226, -4.417], [-6.296, 5.34, -4.415], [-1.258, 5.332, -4.412], [-1.256, 1.783, -4.414], [-5.035, 2.678, -4.394], [-2.512, 6.234, -4.396], [-3.78, 1.789, -4.407], [-5.038, 6.241, -4.403], [-3.78, 5.354, -4.406], [-2.52, 2.675, -4.409], [0.0, 0.0, -3.147], [-1.259, 4.451, -3.147], [0.0, 3.561, -3.147], [-1.259, 0.89, -3.147], [-5.036, 0.0, -3.147], [-6.294, 4.451, -3.147], [-5.036, 3.561, -3.147], [-6.294, 0.89, -3.147], [-2.518, 0.0, -3.147], [-3.777, 4.451, -3.147], [-2.518, 3.561, -3.147], [-3.777, 0.89, -3.147], [-6.294, 1.78, -1.888], [0.0, 6.231, -1.888], [-6.294, 5.341, -1.888], [0.0, 2.67, -1.888], [-3.777, 1.78, -1.888], [-5.036, 6.231, -1.888], [-3.777, 5.341, -1.888], [-5.036, 2.67, -1.888], [-1.259, 1.78, -1.888], [-2.518, 6.231, -1.888], [-1.259, 5.341, -1.888], [-2.518, 2.67, -1.888], [-5.036, 3.561, -0.629], [-6.294, 0.89, -0.629], [-5.036, 0.0, -0.629], [-6.294, 4.451, -0.629], [-2.518, 3.561, -0.629], [-3.777, 0.89, -0.629], [-2.518, 0.0, -0.629], [-3.777, 4.451, -0.629], [0.0, 3.561, -0.629], [-1.259, 0.89, -0.629], [0.0, 0.0, -0.629], [-1.259, 4.451, -0.629], [-3.777, 5.341, 0.629], [-5.036, 2.67, 0.629], [-3.777, 1.78, 0.629], [-5.036, 6.231, 0.629], [-1.259, 5.341, 0.629], [-2.518, 2.67, 0.629], [-1.259, 1.78, 0.629], [-2.518, 6.231, 0.629], [-6.294, 5.341, 0.629], [-7.553, 2.67, 0.629], [-6.294, 1.78, 0.629], [-7.553, 6.231, 0.629], [-2.518, 0.0, 1.888], [-3.777, 4.451, 1.888], [-2.518, 3.561, 1.888], [-3.777, 0.89, 1.888], [0.0, 0.0, 1.888], [-1.259, 4.451, 1.888], [0.0, 3.561, 1.888], [-1.259, 0.89, 1.888], [-5.036, 0.0, 1.888], [-6.294, 4.451, 1.888], [-5.036, 3.561, 1.888], [-6.294, 0.89, 1.888], [-1.259, 1.78, 3.147], [-2.518, 6.231, 3.147], [-1.259, 5.341, 3.147], [-2.518, 2.67, 3.147], [-6.294, 1.78, 3.147], [-7.553, 6.231, 3.147], [-6.294, 5.341, 3.147], [-7.553, 2.67, 3.147], [-3.777, 1.78, 3.147], [-5.036, 6.231, 3.147], [-3.777, 5.341, 3.147], [-5.036, 2.67, 3.147], [-1.254, 4.445, 4.396], [-2.515, 3.561, 4.397], [-7.545, 3.564, 4.393], [-7.549, 7.122, 4.399], [-2.524, 7.127, 4.397], [-1.259, 0.884, 4.399], [-3.778, 4.447, 4.418], [-6.288, 4.452, 4.41], [-6.286, 0.892, 4.422], [-5.037, 3.563, 4.418], [-3.78, 0.898, 4.418], [-5.028, 0.002, 4.418], [-1.257, 5.352, 5.642], [0.006, 6.221, 5.647], [-2.515, 6.223, 5.635], [-2.516, 2.678, 5.653], [-7.548, 2.688, 5.656], [-1.254, 1.818, 5.673], [-6.29, 1.799, 5.69], [-3.776, 1.8, 5.683], [-3.772, 5.353, 5.695], [-5.03, 2.672, 5.691], [-6.283, 5.353, 5.687], [-5.027, 6.234, 5.691], [-1.252, 0.807, 6.798], [-0.001, 0.067, 6.831], [-2.502, 0.063, 6.821], [-2.516, 3.581, 6.854], [-7.547, 3.597, 6.859], [-1.263, 4.442, 6.929], [-6.299, 4.432, 6.953], [-3.755, 4.427, 6.954], [-5.028, 3.598, 6.951], [-3.749, 0.886, 6.953], [-6.301, 0.884, 6.96], [-5.024, 0.036, 6.956], [-1.251, 5.238, 8.201], [-3.359, 6.314, 8.714], [-3.414, 2.775, 8.719], [-6.642, 2.774, 8.717], [-6.693, 6.318, 8.719], [-1.251, 1.041, 9.736], [-1.25, 4.639, 9.89], [-5.03, 4.587, 10.043], [-5.028, 1.035, 10.043], [-3.087, 1.034, 11.159], [-6.968, 1.036, 11.163], [-3.098, 4.596, 11.198], [-6.959, 4.597, 11.202], [-1.252, 2.805, 11.168], [-1.252, 6.415, 11.263], [-5.03, 6.381, 11.372], [-5.03, 2.811, 11.402], [-3.096, 2.805, 12.55], [-6.964, 2.806, 12.554], [-3.119, 6.381, 12.56], [-6.941, 6.383, 12.564], [-5.03, 1.037, 13.72], [-1.254, 1.034, 13.726], [-5.031, 4.592, 13.725], [-1.254, 4.596, 13.713], [-3.137, 2.814, 14.871], [-6.925, 2.814, 14.877], [-3.139, 6.374, 14.876], [-6.923, 6.375, 14.882], [-5.03, 2.815, 16.134], [-1.254, 2.816, 16.141], [-5.03, 6.376, 16.136], [-1.254, 6.375, 16.143], [-3.142, 1.035, 16.226], [-6.919, 1.036, 16.24], [-3.142, 4.593, 16.227], [-6.919, 4.594, 16.24], [-5.022, 1.035, 17.493], [-1.264, 1.035, 17.494], [-5.022, 4.595, 17.492], [-1.264, 4.594, 17.496], [-6.919, 6.377, 18.646], [-3.144, 6.378, 18.652], [-6.919, 2.816, 18.646], [-3.144, 2.818, 18.653], [-4.968, 1.036, 19.816], [-1.32, 1.036, 19.817], [-4.968, 4.597, 19.815], [-1.32, 4.597, 19.818]]}, "structure_relaxed_in_r2scan": {"lattice_angstrom": [[0.0, 7.121, 0.0], [-7.553, 0.0, 0.0], [0.637, -2.234, 32.421]], "species": ["Ni", "Ni", "Ni", "Ni", "Ni", "Ni", "Ni", "Ni", "Si", "Si", "Si", "Si", "Zr", "Zr", "Zr", "Zr", "C", "C", "C", "C", "C", "C", "C", "C", "C", "C", "C", "C", "C", "C", "C", "C", "C", "C", "C", "C", "C", "C", "C", "C", "C", "C", "C", "C", "C", "C", "C", "C", "C", "C", "C", "C", "C", "C", "C", "C", "C", "C", "C", "C", "C", "C", "C", "C", "C", "C", "C", "C", "C", "C", "C", "C", "C", "C", "C", "C", "C", "C", "C", "C", "C", "C", "C", "C", "C", "C", "C", "C", "C", "C", "C", "C", "C", "C", "C", "C", "C", "C", "C", "C", "C", "C", "C", "C", "C", "C", "C", "C", "C", "C", "C", "C", "C", "C", "C", "C", "C", "C", "C", "C", "C", "C", "C", "C", "C", "C", "C", "C", "C", "C", "C", "C", "C", "C", "C", "C", "C", "C", "C", "C", "C", "C", "C", "C", "C", "C", "C", "C", "C", "C", "C", "C", "C", "C", "C", "C", "C", "C", "C", "C", "C", "Zr", "Zr", "Zr", "Zr", "Si", "Si", "Si", "Si", "Ni", "Ni", "Ni", "Ni", "Ni", "Ni", "Ni", "Ni", "Si", "Si", "Si", "Si", "Zr", "Zr", "Zr", "Zr", "Si", "Si", "Si", "Si", "Ni", "Ni", "Ni", "Ni", "Ni", "Ni", "Ni", "Ni", "Si", "Si", "Si", "Si", "Zr", "Zr", "Zr", "Zr", "Si", "Si", "Si", "Si"], "cartesian_positions_angstrom": [[0.002, 6.896, -11.386], [0.003, 3.335, -11.386], [-1.95, 5.11, -11.169], [-1.95, 1.553, -11.167], [-5.601, 1.554, -11.173], [-5.602, 5.112, -11.174], [-3.777, 3.309, -11.156], [-3.779, 6.871, -11.159], [0.004, 1.562, -10.041], [0.003, 5.122, -10.043], [-3.776, 1.526, -9.75], [-3.776, 5.089, -9.752], [-5.897, 6.921, -8.718], [-5.904, 3.366, -8.711], [-1.646, 3.365, -8.716], [-1.646, 6.926, -8.713], [-6.272, 1.772, -6.957], [-1.278, 5.332, -6.956], [-6.266, 5.335, -6.952], [-1.274, 1.771, -6.955], [-7.55, 2.627, -6.954], [0.004, 6.182, -6.958], [-5.022, 2.625, -6.838], [-2.526, 6.19, -6.837], [-5.015, 6.189, -6.84], [-2.525, 2.626, -6.841], [-3.77, 5.453, -6.76], [-3.773, 1.895, -6.763], [-6.3, 0.871, -5.692], [0.002, 3.547, -5.7], [-6.299, 4.432, -5.686], [0.004, 7.106, -5.708], [-1.252, 4.43, -5.691], [-1.25, 0.867, -5.689], [-3.778, 4.418, -5.676], [-3.777, 0.861, -5.679], [-5.041, 3.567, -5.647], [-2.514, 0.012, -5.648], [-5.04, 0.01, -5.65], [-2.514, 3.57, -5.653], [-7.559, 2.668, -4.413], [-6.305, 1.778, -4.418], [-7.557, 6.234, -4.418], [-6.302, 5.344, -4.416], [-1.254, 5.337, -4.418], [-1.259, 1.778, -4.419], [-5.044, 2.669, -4.393], [-2.512, 6.233, -4.396], [-3.78, 1.795, -4.398], [-5.039, 6.234, -4.396], [-3.776, 5.356, -4.396], [-2.518, 2.674, -4.397], [0.0, 0.0, -3.147], [-1.259, 4.451, -3.147], [0.0, 3.561, -3.147], [-1.259, 0.89, -3.147], [-5.036, 0.0, -3.147], [-6.294, 4.451, -3.147], [-5.036, 3.561, -3.147], [-6.294, 0.89, -3.147], [-2.518, 0.0, -3.147], [-3.777, 4.451, -3.147], [-2.518, 3.561, -3.147], [-3.777, 0.89, -3.147], [-6.294, 1.78, -1.888], [0.0, 6.231, -1.888], [-6.294, 5.341, -1.888], [0.0, 2.67, -1.888], [-3.777, 1.78, -1.888], [-5.036, 6.231, -1.888], [-3.777, 5.341, -1.888], [-5.036, 2.67, -1.888], [-1.259, 1.78, -1.888], [-2.518, 6.231, -1.888], [-1.259, 5.341, -1.888], [-2.518, 2.67, -1.888], [-5.036, 3.561, -0.629], [-6.294, 0.89, -0.629], [-5.036, 0.0, -0.629], [-6.294, 4.451, -0.629], [-2.518, 3.561, -0.629], [-3.777, 0.89, -0.629], [-2.518, 0.0, -0.629], [-3.777, 4.451, -0.629], [0.0, 3.561, -0.629], [-1.259, 0.89, -0.629], [0.0, 0.0, -0.629], [-1.259, 4.451, -0.629], [-3.777, 5.341, 0.629], [-5.036, 2.67, 0.629], [-3.777, 1.78, 0.629], [-5.036, 6.231, 0.629], [-1.259, 5.341, 0.629], [-2.518, 2.67, 0.629], [-1.259, 1.78, 0.629], [-2.518, 6.231, 0.629], [-6.294, 5.341, 0.629], [-7.553, 2.67, 0.629], [-6.294, 1.78, 0.629], [-7.553, 6.231, 0.629], [-2.518, 0.0, 1.888], [-3.777, 4.451, 1.888], [-2.518, 3.561, 1.888], [-3.777, 0.89, 1.888], [0.0, 0.0, 1.888], [-1.259, 4.451, 1.888], [0.0, 3.561, 1.888], [-1.259, 0.89, 1.888], [-5.036, 0.0, 1.888], [-6.294, 4.451, 1.888], [-5.036, 3.561, 1.888], [-6.294, 0.89, 1.888], [-1.259, 1.78, 3.147], [-2.518, 6.231, 3.147], [-1.259, 5.341, 3.147], [-2.518, 2.67, 3.147], [-6.294, 1.78, 3.147], [-7.553, 6.231, 3.147], [-6.294, 5.341, 3.147], [-7.553, 2.67, 3.147], [-3.777, 1.78, 3.147], [-5.036, 6.231, 3.147], [-3.777, 5.341, 3.147], [-5.036, 2.67, 3.147], [-1.262, 4.452, 4.404], [-2.518, 3.554, 4.395], [-7.554, 3.561, 4.391], [-7.549, 7.117, 4.396], [-2.524, 7.119, 4.396], [-1.26, 0.874, 4.396], [-3.775, 4.449, 4.418], [-6.292, 4.449, 4.419], [-6.29, 0.891, 4.419], [-5.033, 3.568, 4.416], [-3.782, 0.895, 4.421], [-5.034, 0.002, 4.415], [-1.257, 5.346, 5.659], [0.003, 6.209, 5.652], [-2.517, 6.21, 5.65], [-2.523, 2.668, 5.655], [-7.549, 2.672, 5.65], [-1.258, 1.819, 5.67], [-6.29, 1.799, 5.688], [-3.783, 1.799, 5.69], [-3.778, 5.351, 5.695], [-5.037, 2.68, 5.703], [-6.285, 5.354, 5.695], [-5.031, 6.237, 5.711], [-1.258, 0.786, 6.753], [-0.017, 0.055, 6.82], [-2.499, 0.055, 6.819], [-2.506, 3.579, 6.835], [-7.555, 3.578, 6.833], [-1.253, 4.416, 6.917], [-6.311, 4.431, 6.96], [-3.753, 4.432, 6.961], [-5.032, 3.597, 6.956], [-3.754, 0.891, 6.968], [-6.313, 0.89, 6.966], [-5.033, 0.039, 6.964], [-1.255, 5.145, 8.232], [-3.308, 6.389, 8.726], [-3.356, 2.859, 8.727], [-6.714, 2.866, 8.733], [-6.759, 6.394, 8.726], [-1.256, 1.126, 9.879], [-1.258, 4.673, 9.958], [-5.034, 4.676, 10.068], [-5.035, 1.12, 10.064], [-3.106, 1.106, 11.231], [-6.96, 1.106, 11.242], [-3.119, 4.67, 11.261], [-6.95, 4.67, 11.264], [-1.254, 2.875, 11.288], [-1.254, 6.473, 11.302], [-5.036, 6.47, 11.422], [-5.037, 2.902, 11.438], [-3.119, 2.88, 12.605], [-6.95, 2.882, 12.614], [-3.121, 6.452, 12.608], [-6.947, 6.449, 12.617], [-5.03, 1.103, 13.771], [-1.259, 1.104, 13.766], [-5.032, 4.667, 13.768], [-1.259, 4.663, 13.782], [-3.141, 2.883, 14.946], [-6.924, 2.882, 14.956], [-3.14, 6.444, 14.946], [-6.925, 6.444, 14.956], [-5.033, 2.885, 16.195], [-1.255, 2.883, 16.208], [-5.033, 6.441, 16.196], [-1.256, 6.441, 16.212], [-3.142, 1.102, 16.297], [-6.919, 1.102, 16.314], [-3.141, 4.663, 16.304], [-6.92, 4.663, 16.314], [-5.022, 1.102, 17.552], [-1.262, 1.103, 17.564], [-5.024, 4.662, 17.56], [-1.26, 4.661, 17.567], [-6.92, 6.44, 18.734], [-3.137, 6.439, 18.748], [-6.92, 2.878, 18.735], [-3.139, 2.876, 18.751], [-4.987, 1.1, 19.896], [-1.29, 1.099, 19.903], [-4.987, 4.661, 19.899], [-1.291, 4.661, 19.906]]}}, {"contact_face": "(001)", "contact_strains_percent": [0.7, -5.1], "area_angstrom2": 53.8, "formula": "C170Ni25Si24Zr16", "electron_barrier_eV": 4.27, "hole_barrier_eV": 1.03, "interface_energy_J_per_m2": 4.25, "k_mesh": [6, 4, 1], "largest_force_eV_per_angstrom": 0.286, "relaxation_settled": true, "thickest_mixed_layer_angstrom": 0.3, "contact_atoms": 65, "contact_atoms_over_3.6_angstrom_from_the_semiconductors": 45, "structure_from_the_learned_potential": {"lattice_angstrom": [[5.035, 0.0, 0.0], [0.0, 10.682, 0.0], [-1.254, 1.359, 35.087]], "species": ["Ni", "Ni", "Ni", "Ni", "Ni", "Ni", "Ni", "Ni", "Si", "Si", "Si", "Si", "Zr", "Zr", "Zr", "Zr", "C", "C", "C", "C", "C", "C", "C", "C", "C", "C", "C", "C", "C", "C", "C", "C", "C", "C", "C", "C", "C", "C", "C", "C", "C", "C", "C", "C", "C", "C", "C", "C", "C", "C", "C", "C", "C", "C", "C", "C", "C", "C", "C", "C", "C", "C", "C", "C", "C", "C", "C", "C", "C", "C", "C", "C", "C", "C", "C", "C", "C", "C", "C", "C", "C", "C", "C", "C", "C", "C", "C", "C", "C", "C", "C", "C", "C", "C", "C", "C", "C", "C", "C", "C", "C", "C", "C", "C", "C", "C", "C", "C", "C", "C", "C", "C", "C", "C", "C", "C", "C", "C", "C", "C", "C", "C", "C", "C", "C", "C", "C", "C", "C", "C", "C", "C", "C", "C", "C", "C", "C", "C", "C", "C", "C", "C", "C", "C", "C", "C", "C", "C", "C", "C", "C", "C", "C", "C", "C", "C", "C", "C", "C", "C", "C", "C", "C", "C", "C", "C", "C", "C", "C", "C", "C", "C", "C", "C", "C", "C", "C", "C", "C", "C", "C", "C", "C", "C", "C", "Ni", "C", "Zr", "Zr", "Zr", "Zr", "Si", "Si", "Si", "Si", "Ni", "Ni", "Ni", "Ni", "Ni", "Ni", "Ni", "Ni", "Si", "Si", "Si", "Si", "Zr", "Zr", "Zr", "Zr", "Si", "Si", "Si", "Si", "Ni", "Ni", "Ni", "Ni", "Ni", "Ni", "Ni", "Ni", "Si", "Si", "Si", "Si", "Zr", "Zr", "Zr", "Zr", "Si", "Si", "Si", "Si"], "cartesian_positions_angstrom": [[2.499, 7.365, -11.398], [0.013, 7.363, -11.398], [5.027, 4.708, -11.264], [2.522, 4.707, -11.264], [2.504, 10.128, -11.242], [0.007, 10.131, -11.24], [-0.006, 2.09, -11.182], [2.518, 2.09, -11.179], [3.775, 8.658, -10.156], [1.258, 6.094, -9.994], [3.775, 3.43, -9.858], [1.255, 0.788, -9.84], [3.776, 6.158, -8.902], [1.255, 8.781, -8.978], [1.253, 3.474, -8.711], [3.766, 0.25, -8.664], [3.772, 8.34, -8.363], [3.779, 8.95, -6.993], [3.769, 1.806, -6.923], [2.525, 6.143, -6.879], [2.506, 9.792, -6.917], [-0.002, 6.133, -6.884], [2.503, 2.638, -6.898], [5.048, 9.798, -6.922], [0.0, 2.638, -6.897], [1.256, 8.959, -6.839], [3.776, 5.384, -6.805], [1.264, 5.335, -6.929], [1.254, 1.894, -6.817], [3.79, 8.0, -5.705], [2.523, 7.144, -5.695], [1.254, 4.433, -5.653], [5.043, 7.126, -5.694], [1.26, 0.87, -5.691], [1.258, 8.003, -5.671], [5.035, 3.565, -5.648], [3.773, 4.406, -5.656], [5.037, 0.017, -5.682], [2.521, 0.016, -5.679], [2.509, 3.567, -5.651], [3.78, 0.896, -5.663], [3.788, 8.906, -4.43], [2.521, 6.241, -4.416], [5.033, 6.23, -4.409], [0.016, 9.792, -4.414], [1.264, 5.352, -4.408], [-0.0, 2.664, -4.396], [3.772, 5.338, -4.406], [1.261, 1.784, -4.406], [2.522, 2.668, -4.398], [2.525, 9.789, -4.411], [1.27, 8.892, -4.404], [3.779, 1.775, -4.404], [0.0, 7.121, -3.147], [3.777, 4.451, -3.147], [0.0, 0.0, -3.147], [3.777, 8.011, -3.147], [0.0, 3.561, -3.147], [3.777, 0.89, -3.147], [2.518, 7.121, -3.147], [1.259, 4.451, -3.147], [2.518, 0.0, -3.147], [1.259, 8.011, -3.147], [2.518, 3.561, -3.147], [1.259, 0.89, -3.147], [1.259, 8.902, -1.888], [0.0, 6.231, -1.888], [1.259, 1.78, -1.888], [0.0, 9.792, -1.888], [1.259, 5.341, -1.888], [0.0, 2.67, -1.888], [3.777, 8.902, -1.888], [2.518, 6.231, -1.888], [3.777, 1.78, -1.888], [2.518, 9.792, -1.888], [3.777, 5.341, -1.888], [2.518, 2.67, -1.888], [2.518, 0.0, -0.629], [1.259, 8.011, -0.629], [2.518, 3.561, -0.629], [1.259, 0.89, -0.629], [2.518, 7.121, -0.629], [1.259, 4.451, -0.629], [0.0, 0.0, -0.629], [3.777, 8.011, -0.629], [0.0, 3.561, -0.629], [3.777, 0.89, -0.629], [0.0, 7.121, -0.629], [3.777, 4.451, -0.629], [3.777, 1.78, 0.629], [2.518, 9.792, 0.629], [3.777, 5.341, 0.629], [2.518, 2.67, 0.629], [3.777, 8.902, 0.629], [2.518, 6.231, 0.629], [1.259, 1.78, 0.629], [0.0, 9.792, 0.629], [1.259, 5.341, 0.629], [0.0, 2.67, 0.629], [1.259, 8.902, 0.629], [0.0, 6.231, 0.629], [0.0, 3.561, 1.888], [3.777, 0.89, 1.888], [0.0, 7.121, 1.888], [3.777, 4.451, 1.888], [0.0, 0.0, 1.888], [3.777, 8.011, 1.888], [2.518, 3.561, 1.888], [1.259, 0.89, 1.888], [2.518, 7.121, 1.888], [1.259, 4.451, 1.888], [2.518, 0.0, 1.888], [1.259, 8.011, 1.888], [1.259, 5.341, 3.147], [0.0, 2.67, 3.147], [1.259, 8.902, 3.147], [0.0, 6.231, 3.147], [1.259, 1.78, 3.147], [0.0, 9.792, 3.147], [3.777, 5.341, 3.147], [2.518, 2.67, 3.147], [3.777, 8.902, 3.147], [2.518, 6.231, 3.147], [3.777, 1.78, 3.147], [2.518, 9.792, 3.147], [2.513, 3.564, 4.396], [1.258, 0.883, 4.399], [5.039, 3.564, 4.402], [1.259, 4.462, 4.409], [3.776, 4.451, 4.401], [2.522, -0.004, 4.404], [3.777, 0.894, 4.404], [2.515, 7.122, 4.41], [5.031, -0.003, 4.408], [-0.002, 7.121, 4.41], [3.775, 8.011, 4.411], [1.256, 8.01, 4.408], [2.512, 2.673, 5.644], [1.256, 1.774, 5.644], [5.036, 2.671, 5.65], [3.774, 1.784, 5.652], [1.251, 5.35, 5.671], [3.77, 5.344, 5.66], [-0.009, 6.236, 5.668], [2.512, 6.238, 5.672], [2.513, 9.787, 5.665], [-0.004, 9.787, 5.677], [3.774, 8.895, 5.678], [1.253, 8.896, 5.673], [2.52, 3.561, 6.896], [1.249, 0.888, 6.902], [3.775, 0.893, 6.903], [1.259, 4.448, 6.915], [5.034, 3.568, 6.906], [3.775, 4.453, 6.912], [2.514, 10.682, 6.914], [0.0, 7.121, 6.936], [2.511, 7.128, 6.943], [-0.007, 10.682, 6.942], [3.774, 8.01, 6.95], [1.256, 8.021, 6.95], [2.517, 2.649, 8.125], [1.247, 1.796, 8.138], [3.786, 1.795, 8.143], [5.035, 2.672, 8.156], [-0.002, 6.189, 8.193], [2.52, 9.807, 8.203], [1.257, 5.324, 8.202], [3.77, 5.328, 8.203], [2.512, 6.189, 8.219], [1.26, 8.94, 8.235], [3.776, 8.937, 8.23], [5.036, 9.798, 8.242], [2.521, 7.181, 9.354], [5.035, 7.129, 9.378], [2.522, 3.544, 9.368], [1.276, 0.944, 9.381], [3.764, 0.939, 9.384], [2.517, 0.094, 9.421], [1.269, 4.367, 9.421], [3.77, 4.372, 9.423], [1.267, 7.936, 9.45], [3.772, 7.938, 9.45], [5.035, 3.564, 9.455], [0.004, 0.098, 9.562], [2.515, 1.883, 10.622], [5.033, 10.119, 10.925], [5.035, 1.997, 11.39], [2.52, 4.695, 11.402], [0.001, 7.688, 11.467], [2.521, 9.832, 11.497], [0.003, 4.767, 12.534], [2.521, 7.35, 12.599], [0.003, 10.185, 12.728], [2.518, 2.056, 12.72], [1.263, 8.749, 13.928], [3.775, 8.749, 13.93], [1.249, 6.072, 13.918], [3.792, 6.071, 13.918], [3.788, 3.449, 13.924], [1.25, 3.449, 13.925], [3.774, 0.76, 14.032], [1.263, 0.76, 14.032], [2.519, 4.758, 15.248], [0.001, 2.129, 15.275], [2.519, 10.064, 15.276], [0.002, 7.423, 15.25], [2.519, 7.422, 16.413], [0.001, 4.769, 16.416], [2.519, 2.091, 16.439], [0.001, 10.098, 16.442], [2.519, 4.751, 17.57], [0.001, 2.099, 17.592], [2.518, 10.104, 17.594], [0.001, 7.423, 17.575], [3.781, 6.078, 18.872], [1.262, 3.427, 18.893], [3.776, 0.765, 18.889], [1.258, 8.761, 18.876], [1.257, 6.079, 18.873], [3.776, 3.427, 18.894], [1.263, 0.766, 18.891], [3.781, 8.762, 18.878], [2.519, 7.417, 20.153], [0.002, 4.755, 20.2], [2.519, 2.097, 20.205], [0.002, 10.106, 20.173], [2.518, 10.111, 21.325], [0.001, 7.422, 21.307], [2.519, 4.748, 21.355], [0.001, 2.098, 21.359], [2.519, 7.37, 22.461], [0.002, 4.732, 22.525], [2.518, 2.128, 22.535], [-0.0, 10.152, 22.495]]}, "structure_relaxed_in_r2scan": {"lattice_angstrom": [[5.035, 0.0, 0.0], [0.0, 10.682, 0.0], [-1.257, 1.343, 35.051]], "species": ["Ni", "Ni", "Ni", "Ni", "Ni", "Ni", "Ni", "Ni", "Si", "Si", "Si", "Si", "Zr", "Zr", "Zr", "Zr", "C", "C", "C", "C", "C", "C", "C", "C", "C", "C", "C", "C", "C", "C", "C", "C", "C", "C", "C", "C", "C", "C", "C", "C", "C", "C", "C", "C", "C", "C", "C", "C", "C", "C", "C", "C", "C", "C", "C", "C", "C", "C", "C", "C", "C", "C", "C", "C", "C", "C", "C", "C", "C", "C", "C", "C", "C", "C", "C", "C", "C", "C", "C", "C", "C", "C", "C", "C", "C", "C", "C", "C", "C", "C", "C", "C", "C", "C", "C", "C", "C", "C", "C", "C", "C", "C", "C", "C", "C", "C", "C", "C", "C", "C", "C", "C", "C", "C", "C", "C", "C", "C", "C", "C", "C", "C", "C", "C", "C", "C", "C", "C", "C", "C", "C", "C", "C", "C", "C", "C", "C", "C", "C", "C", "C", "C", "C", "C", "C", "C", "C", "C", "C", "C", "C", "C", "C", "C", "C", "C", "C", "C", "C", "C", "C", "C", "C", "C", "C", "C", "C", "C", "C", "C", "C", "C", "C", "C", "C", "C", "C", "C", "C", "C", "C", "C", "C", "C", "C", "Ni", "C", "Zr", "Zr", "Zr", "Zr", "Si", "Si", "Si", "Si", "Ni", "Ni", "Ni", "Ni", "Ni", "Ni", "Ni", "Ni", "Si", "Si", "Si", "Si", "Zr", "Zr", "Zr", "Zr", "Si", "Si", "Si", "Si", "Ni", "Ni", "Ni", "Ni", "Ni", "Ni", "Ni", "Ni", "Si", "Si", "Si", "Si", "Zr", "Zr", "Zr", "Zr", "Si", "Si", "Si", "Si"], "cartesian_positions_angstrom": [[2.504, 7.34, -11.37], [0.013, 7.341, -11.37], [5.028, 4.664, -11.205], [2.524, 4.664, -11.205], [2.496, 10.12, -11.229], [0.02, 10.12, -11.229], [-0.002, 2.052, -11.119], [2.519, 2.052, -11.119], [3.776, 8.674, -10.132], [1.258, 6.075, -9.956], [3.776, 3.37, -9.782], [1.258, 0.717, -9.786], [3.776, 6.171, -8.933], [1.258, 8.688, -8.967], [1.258, 3.434, -8.69], [3.776, 0.276, -8.627], [3.776, 8.355, -8.342], [3.776, 8.944, -6.941], [3.775, 1.785, -6.882], [2.505, 6.138, -6.848], [2.508, 9.788, -6.89], [0.011, 6.138, -6.848], [2.52, 2.611, -6.856], [5.044, 9.789, -6.89], [-0.004, 2.61, -6.856], [1.258, 8.964, -6.83], [3.776, 5.391, -6.847], [1.258, 5.313, -6.94], [1.258, 1.884, -6.817], [3.777, 8.0, -5.69], [2.511, 7.136, -5.705], [1.258, 4.437, -5.659], [5.044, 7.136, -5.706], [1.259, 0.866, -5.684], [1.259, 8.004, -5.668], [5.033, 3.575, -5.672], [3.776, 4.425, -5.674], [5.032, 0.019, -5.675], [2.521, 0.02, -5.676], [2.519, 3.576, -5.672], [3.777, 0.891, -5.64], [3.778, 8.902, -4.42], [2.518, 6.231, -4.41], [5.034, 6.231, -4.411], [0.004, 9.79, -4.408], [1.258, 5.345, -4.41], [-0.002, 2.67, -4.4], [3.776, 5.346, -4.409], [1.259, 1.789, -4.407], [2.52, 2.67, -4.4], [2.517, 9.791, -4.408], [1.261, 8.902, -4.4], [3.777, 1.783, -4.394], [0.0, 7.121, -3.147], [3.777, 4.451, -3.147], [0.0, 0.0, -3.147], [3.777, 8.011, -3.147], [0.0, 3.561, -3.147], [3.777, 0.89, -3.147], [2.518, 7.121, -3.147], [1.259, 4.451, -3.147], [2.518, 0.0, -3.147], [1.259, 8.011, -3.147], [2.518, 3.561, -3.147], [1.259, 0.89, -3.147], [1.259, 8.902, -1.888], [0.0, 6.231, -1.888], [1.259, 1.78, -1.888], [0.0, 9.792, -1.888], [1.259, 5.341, -1.888], [0.0, 2.67, -1.888], [3.777, 8.902, -1.888], [2.518, 6.231, -1.888], [3.777, 1.78, -1.888], [2.518, 9.792, -1.888], [3.777, 5.341, -1.888], [2.518, 2.67, -1.888], [2.518, 0.0, -0.629], [1.259, 8.011, -0.629], [2.518, 3.561, -0.629], [1.259, 0.89, -0.629], [2.518, 7.121, -0.629], [1.259, 4.451, -0.629], [0.0, 0.0, -0.629], [3.777, 8.011, -0.629], [0.0, 3.561, -0.629], [3.777, 0.89, -0.629], [0.0, 7.121, -0.629], [3.777, 4.451, -0.629], [3.777, 1.78, 0.629], [2.518, 9.792, 0.629], [3.777, 5.341, 0.629], [2.518, 2.67, 0.629], [3.777, 8.902, 0.629], [2.518, 6.231, 0.629], [1.259, 1.78, 0.629], [0.0, 9.792, 0.629], [1.259, 5.341, 0.629], [0.0, 2.67, 0.629], [1.259, 8.902, 0.629], [0.0, 6.231, 0.629], [0.0, 3.561, 1.888], [3.777, 0.89, 1.888], [0.0, 7.121, 1.888], [3.777, 4.451, 1.888], [0.0, 0.0, 1.888], [3.777, 8.011, 1.888], [2.518, 3.561, 1.888], [1.259, 0.89, 1.888], [2.518, 7.121, 1.888], [1.259, 4.451, 1.888], [2.518, 0.0, 1.888], [1.259, 8.011, 1.888], [1.259, 5.341, 3.147], [0.0, 2.67, 3.147], [1.259, 8.902, 3.147], [0.0, 6.231, 3.147], [1.259, 1.78, 3.147], [0.0, 9.792, 3.147], [3.777, 5.341, 3.147], [2.518, 2.67, 3.147], [3.777, 8.902, 3.147], [2.518, 6.231, 3.147], [3.777, 1.78, 3.147], [2.518, 9.792, 3.147], [2.519, 3.558, 4.405], [1.258, 0.887, 4.402], [5.034, 3.566, 4.402], [1.261, 4.45, 4.401], [3.774, 4.455, 4.405], [2.516, -0.005, 4.406], [3.777, 0.882, 4.398], [2.518, 7.123, 4.412], [5.037, -0.006, 4.413], [-0.0, 7.12, 4.412], [3.778, 8.009, 4.41], [1.257, 8.008, 4.409], [2.518, 2.663, 5.653], [1.253, 1.778, 5.653], [5.034, 2.673, 5.654], [3.781, 1.777, 5.647], [1.258, 5.346, 5.662], [3.775, 5.349, 5.666], [-0.0, 6.235, 5.673], [2.515, 6.238, 5.675], [2.518, 9.791, 5.672], [-0.001, 9.782, 5.681], [3.774, 8.899, 5.677], [1.26, 8.9, 5.675], [2.516, 3.569, 6.9], [1.256, 0.893, 6.908], [3.777, 0.895, 6.905], [1.257, 4.453, 6.91], [5.036, 3.569, 6.916], [3.777, 4.45, 6.911], [2.517, 10.687, 6.922], [-0.002, 7.122, 6.946], [2.519, 7.129, 6.948], [-0.002, 10.689, 6.939], [3.78, 8.018, 6.952], [1.255, 8.015, 6.948], [2.518, 2.665, 8.125], [1.252, 1.799, 8.151], [3.783, 1.798, 8.15], [5.035, 2.669, 8.158], [-0.001, 6.186, 8.204], [2.516, 9.802, 8.194], [1.257, 5.319, 8.207], [3.777, 5.319, 8.206], [2.517, 6.187, 8.208], [1.264, 8.935, 8.246], [3.772, 8.939, 8.248], [5.037, 9.809, 8.233], [2.518, 7.132, 9.383], [5.035, 7.161, 9.354], [2.518, 3.544, 9.403], [1.29, 0.931, 9.39], [3.746, 0.931, 9.39], [2.518, 0.055, 9.408], [1.25, 4.364, 9.391], [3.785, 4.365, 9.391], [1.264, 7.941, 9.424], [3.772, 7.942, 9.424], [5.035, 3.555, 9.485], [-0.0, 0.094, 9.541], [2.518, 1.993, 10.636], [5.036, 10.098, 10.914], [5.035, 1.907, 11.319], [2.519, 4.644, 11.401], [0.001, 7.583, 11.482], [2.519, 9.875, 11.487], [0.001, 4.701, 12.52], [2.519, 7.355, 12.582], [0.001, 10.108, 12.712], [2.518, 1.989, 12.738], [1.262, 8.7, 13.952], [3.776, 8.7, 13.952], [1.255, 6.02, 13.891], [3.783, 6.02, 13.891], [3.794, 3.393, 13.945], [1.243, 3.393, 13.946], [3.781, 0.699, 14.037], [1.256, 0.699, 14.038], [2.519, 4.714, 15.231], [0.001, 2.061, 15.286], [2.519, 10.022, 15.284], [0.001, 7.351, 15.228], [2.519, 7.381, 16.389], [0.001, 4.71, 16.401], [2.519, 2.033, 16.431], [0.001, 10.043, 16.465], [2.519, 4.7, 17.57], [0.001, 2.059, 17.611], [2.519, 10.046, 17.618], [0.001, 7.362, 17.57], [3.781, 6.021, 18.872], [1.262, 3.388, 18.903], [3.774, 0.721, 18.893], [1.256, 8.694, 18.884], [1.257, 6.021, 18.872], [3.775, 3.388, 18.903], [1.264, 0.721, 18.893], [3.781, 8.694, 18.884], [2.519, 7.354, 20.161], [0.001, 4.711, 20.209], [2.519, 2.053, 20.207], [0.001, 10.052, 20.158], [2.519, 10.056, 21.324], [0.001, 7.376, 21.347], [2.519, 4.706, 21.376], [0.001, 2.042, 21.381], [2.519, 7.316, 22.484], [0.001, 4.678, 22.553], [2.519, 2.094, 22.545], [0.001, 10.102, 22.492]]}}, {"contact_face": "(103)", "contact_strains_percent": [3.3, -6.3], "area_angstrom2": 53.8, "formula": "C156Ni16Si19Zr10", "electron_barrier_eV": 4.29, "hole_barrier_eV": 1.01, "interface_energy_J_per_m2": 4.13, "k_mesh": [4, 4, 1], "largest_force_eV_per_angstrom": 0.349, "relaxation_settled": true, "thickest_mixed_layer_angstrom": 0.0, "contact_atoms": 45, "contact_atoms_over_3.6_angstrom_from_the_semiconductors": 28, "structure_from_the_learned_potential": {"lattice_angstrom": [[2.518, 7.121, 0.0], [-7.553, 0.0, 0.0], [-2.886, 1.246, 28.347]], "species": ["Zr", "Zr", "Si", "Si", "Ni", "Ni", "Ni", "Si", "Ni", "Zr", "Zr", "Si", "Si", "C", "C", "C", "C", "C", "C", "C", "C", "C", "C", "C", "C", "C", "C", "C", "C", "C", "C", "C", "C", "C", "C", "C", "C", "C", "C", "C", "C", "C", "C", "C", "C", "C", "C", "C", "C", "C", "C", "C", "C", "C", "C", "C", "C", "C", "C", "C", "C", "C", "C", "C", "C", "C", "C", "C", "C", "C", "C", "C", "C", "C", "C", "C", "C", "C", "C", "C", "C", "C", "C", "C", "C", "C", "C", "C", "C", "C", "C", "C", "C", "C", "C", "C", "C", "C", "C", "C", "C", "C", "C", "C", "C", "C", "C", "C", "C", "C", "C", "C", "C", "C", "C", "C", "C", "C", "C", "C", "C", "C", "C", "C", "C", "C", "C", "C", "C", "C", "C", "C", "C", "C", "C", "C", "C", "C", "C", "C", "C", "C", "C", "C", "C", "C", "C", "C", "C", "C", "C", "C", "C", "C", "C", "C", "C", "C", "C", "C", "C", "C", "C", "C", "C", "C", "C", "C", "C", "Si", "Si", "Si", "Zr", "Si", "Zr", "Ni", "Ni", "Ni", "Ni", "Si", "Si", "Zr", "Zr", "Si", "Si", "Ni", "Ni", "Ni", "Ni", "Si", "Si", "Zr", "Zr", "Si", "Si", "Ni", "Ni", "Ni", "Ni", "Si", "Si"], "cartesian_positions_angstrom": [[-3.107, 4.571, -12.25], [0.781, 4.61, -12.247], [-5.111, 2.252, -11.906], [-1.276, 2.68, -11.886], [-1.58, 0.366, -11.657], [-5.487, 0.108, -11.437], [-4.986, 6.122, -10.406], [-4.997, 3.822, -10.228], [-1.204, 4.217, -10.055], [0.317, 1.726, -9.956], [-2.961, 1.837, -9.941], [0.508, 5.736, -9.568], [-2.899, 5.77, -9.543], [-5.034, 3.712, -8.245], [0.0, 0.042, -8.216], [0.029, 7.117, -8.215], [-1.255, 0.898, -8.203], [-0.001, 3.564, -8.185], [-2.532, 7.098, -8.166], [-2.526, 3.56, -8.168], [-3.789, 0.81, -8.174], [1.203, 4.502, -8.151], [-3.719, 4.497, -8.145], [-6.288, 0.848, -8.137], [-1.266, 4.352, -8.103], [-5.028, 2.68, -6.99], [-3.783, 1.762, -6.95], [-5.038, 6.227, -6.944], [-1.259, 1.781, -6.937], [-6.278, 1.787, -6.938], [-1.259, 5.353, -6.93], [0.007, 2.642, -6.932], [-2.524, 2.638, -6.93], [1.251, 5.364, -6.904], [0.002, 6.234, -6.91], [-3.768, 5.358, -6.899], [-2.518, 6.228, -6.89], [-5.032, 3.558, -5.684], [-7.545, 0.014, -5.672], [-2.518, 3.553, -5.67], [-2.525, 0.01, -5.662], [-1.258, 0.892, -5.672], [-1.254, 4.441, -5.66], [0.003, 3.554, -5.669], [1.262, 4.448, -5.67], [-3.786, 0.898, -5.659], [-6.28, 0.904, -5.66], [-3.779, 4.448, -5.658], [-5.031, 0.002, -5.65], [-5.034, 2.666, -4.413], [-2.514, 2.674, -4.406], [-5.038, 6.231, -4.412], [0.002, 6.229, -4.405], [-1.258, 5.341, -4.406], [-3.772, 1.786, -4.407], [-2.519, 6.229, -4.401], [-1.258, 1.778, -4.408], [-6.298, 1.786, -4.403], [-0.004, 2.671, -4.407], [1.261, 5.335, -4.407], [-3.781, 5.34, -4.4], [-2.518, 0.0, -3.147], [-1.259, 4.451, -3.147], [-2.518, 3.561, -3.147], [-3.777, 0.89, -3.147], [-7.553, 0.0, -3.147], [1.259, 4.451, -3.147], [0.0, 3.561, -3.147], [-1.259, 0.89, -3.147], [-5.036, 0.0, -3.147], [-3.777, 4.451, -3.147], [-5.036, 3.561, -3.147], [-6.294, 0.89, -3.147], [-1.259, 1.78, -1.888], [0.0, 6.231, -1.888], [-1.259, 5.341, -1.888], [-2.518, 2.67, -1.888], [-6.294, 1.78, -1.888], [-5.036, 6.231, -1.888], [1.259, 5.341, -1.888], [0.0, 2.67, -1.888], [-3.777, 1.78, -1.888], [-2.518, 6.231, -1.888], [-3.777, 5.341, -1.888], [-5.036, 2.67, -1.888], [0.0, 3.561, -0.629], [-1.259, 0.89, -0.629], [-2.518, 0.0, -0.629], [-1.259, 4.451, -0.629], [-5.036, 3.561, -0.629], [-6.294, 0.89, -0.629], [0.0, 0.0, -0.629], [1.259, 4.451, -0.629], [-2.518, 3.561, -0.629], [-3.777, 0.89, -0.629], [-5.036, 0.0, -0.629], [-3.777, 4.451, -0.629], [1.259, 5.341, 0.629], [0.0, 2.67, 0.629], [-1.259, 1.78, 0.629], [0.0, 6.231, 0.629], [-3.777, 5.341, 0.629], [-5.036, 2.67, 0.629], [-6.294, 1.78, 0.629], [-5.036, 6.231, 0.629], [-1.259, 5.341, 0.629], [-2.518, 2.67, 0.629], [-3.777, 1.78, 0.629], [-2.518, 6.231, 0.629], [-7.553, 0.0, 1.888], [1.259, 4.451, 1.888], [0.0, 3.561, 1.888], [-1.259, 0.89, 1.888], [-5.036, 0.0, 1.888], [-3.777, 4.451, 1.888], [-5.036, 3.561, 1.888], [-6.294, 0.89, 1.888], [-2.518, 0.0, 1.888], [-1.259, 4.451, 1.888], [-2.518, 3.561, 1.888], [-3.777, 0.89, 1.888], [-6.294, 1.78, 3.147], [-5.036, 6.231, 3.147], [1.259, 5.341, 3.147], [0.0, 2.67, 3.147], [-3.777, 1.78, 3.147], [-2.518, 6.231, 3.147], [-3.777, 5.341, 3.147], [-5.036, 2.67, 3.147], [-1.259, 1.78, 3.147], [0.0, 6.231, 3.147], [-1.259, 5.341, 3.147], [-2.518, 2.67, 3.147], [-6.302, 0.894, 4.404], [-0.01, 3.571, 4.406], [-5.031, 3.566, 4.398], [-5.04, 0.007, 4.403], [0.006, 7.113, 4.407], [2.513, 7.109, 4.405], [-3.773, 0.881, 4.408], [-3.772, 4.454, 4.403], [-1.266, 4.461, 4.413], [-1.258, 0.884, 4.404], [1.257, 4.446, 4.424], [-2.518, 3.566, 4.412], [-5.022, 2.673, 5.644], [-0.011, 2.681, 5.648], [-3.774, 1.793, 5.651], [-6.298, 1.822, 5.665], [-1.26, 1.792, 5.659], [-5.039, 6.199, 5.672], [-2.521, 6.225, 5.662], [-3.772, 5.352, 5.672], [-1.266, 5.357, 5.689], [0.001, 6.226, 5.696], [-2.522, 2.659, 5.695], [1.258, 5.326, 5.719], [-6.304, 0.828, 6.806], [-7.531, 0.03, 6.845], [-5.068, 0.049, 6.86], [-2.524, 0.045, 6.873], [-3.778, 4.457, 6.9], [-4.982, 3.55, 6.912], [-1.22, 0.875, 6.916], [-2.541, 3.624, 6.933], [-3.816, 0.894, 6.92], [-0.022, 3.532, 6.92], [-1.267, 4.432, 6.927], [1.274, 4.368, 6.993], [-4.328, 2.339, 8.311], [-0.482, 2.245, 8.319], [-1.606, 5.069, 8.754], [-3.849, 6.837, 8.812], [1.401, 4.919, 8.893], [-2.522, 0.285, 8.991], [-2.391, 3.001, 9.258], [-6.15, 2.753, 9.57], [-0.5, 1.449, 10.442], [-4.313, 1.484, 10.48], [-2.007, 6.365, 10.822], [1.734, 6.356, 10.816], [-0.312, 4.271, 11.186], [-4.182, 4.251, 11.164], [-6.19, 2.121, 11.64], [-2.37, 2.2, 11.421], [-3.898, 7.056, 11.799], [-0.12, 7.143, 11.827], [-2.089, 5.782, 13.024], [1.733, 5.83, 13.007], [-6.105, 3.654, 13.328], [-2.326, 3.594, 13.263], [-4.378, 1.506, 13.642], [-0.625, 1.504, 13.668], [-3.925, 6.578, 14.044], [-0.164, 6.47, 13.973], [-4.166, 4.375, 14.243], [-0.439, 4.29, 14.332], [-2.398, 2.983, 15.451], [-6.044, 3.031, 15.462], [-6.44, 0.848, 15.955], [-2.635, 0.803, 15.754]]}, "structure_relaxed_in_r2scan": {"lattice_angstrom": [[2.518, 7.121, 0.0], [-7.553, 0.0, 0.0], [-2.787, 1.425, 28.315]], "species": ["Zr", "Zr", "Si", "Si", "Ni", "Ni", "Ni", "Si", "Ni", "Zr", "Zr", "Si", "Si", "C", "C", "C", "C", "C", "C", "C", "C", "C", "C", "C", "C", "C", "C", "C", "C", "C", "C", "C", "C", "C", "C", "C", "C", "C", "C", "C", "C", "C", "C", "C", "C", "C", "C", "C", "C", "C", "C", "C", "C", "C", "C", "C", "C", "C", "C", "C", "C", "C", "C", "C", "C", "C", "C", "C", "C", "C", "C", "C", "C", "C", "C", "C", "C", "C", "C", "C", "C", "C", "C", "C", "C", "C", "C", "C", "C", "C", "C", "C", "C", "C", "C", "C", "C", "C", "C", "C", "C", "C", "C", "C", "C", "C", "C", "C", "C", "C", "C", "C", "C", "C", "C", "C", "C", "C", "C", "C", "C", "C", "C", "C", "C", "C", "C", "C", "C", "C", "C", "C", "C", "C", "C", "C", "C", "C", "C", "C", "C", "C", "C", "C", "C", "C", "C", "C", "C", "C", "C", "C", "C", "C", "C", "C", "C", "C", "C", "C", "C", "C", "C", "C", "C", "C", "C", "C", "C", "Si", "Si", "Si", "Zr", "Si", "Zr", "Ni", "Ni", "Ni", "Ni", "Si", "Si", "Zr", "Zr", "Si", "Si", "Ni", "Ni", "Ni", "Ni", "Si", "Si", "Zr", "Zr", "Si", "Si", "Ni", "Ni", "Ni", "Ni", "Si", "Si"], "cartesian_positions_angstrom": [[-3.116, 4.526, -12.207], [0.744, 4.514, -12.212], [-5.158, 2.24, -11.851], [-1.319, 2.557, -11.872], [-1.644, 0.259, -11.6], [-5.485, 0.071, -11.494], [-4.975, 6.107, -10.381], [-5.002, 3.814, -10.196], [-1.202, 4.098, -9.915], [0.33, 1.684, -9.941], [-2.971, 1.828, -9.868], [0.505, 5.756, -9.601], [-2.911, 5.755, -9.555], [-5.025, 3.701, -8.241], [-0.002, 0.035, -8.2], [0.024, 7.104, -8.194], [-1.259, 0.89, -8.196], [-0.005, 3.599, -8.167], [-2.54, 7.091, -8.166], [-2.508, 3.587, -8.163], [-3.802, 0.792, -8.164], [1.208, 4.505, -8.14], [-3.711, 4.505, -8.135], [-6.29, 0.836, -8.13], [-1.259, 4.389, -8.048], [-5.029, 2.683, -6.995], [-3.786, 1.763, -6.955], [-5.035, 6.227, -6.939], [-1.262, 1.772, -6.939], [-6.285, 1.791, -6.95], [-1.266, 5.375, -6.911], [-0.002, 2.64, -6.95], [-2.523, 2.637, -6.944], [1.255, 5.365, -6.903], [0.001, 6.233, -6.904], [-3.77, 5.36, -6.896], [-2.526, 6.241, -6.885], [-5.041, 3.564, -5.689], [-7.556, 0.014, -5.674], [-2.515, 3.555, -5.671], [-2.521, 0.015, -5.665], [-1.26, 0.898, -5.662], [-1.252, 4.444, -5.662], [0.0, 3.549, -5.674], [1.252, 4.45, -5.664], [-3.784, 0.901, -5.661], [-6.291, 0.9, -5.668], [-3.779, 4.443, -5.664], [-5.035, 0.01, -5.644], [-5.034, 2.67, -4.416], [-2.521, 2.669, -4.408], [-5.034, 6.231, -4.41], [0.001, 6.232, -4.409], [-1.261, 5.342, -4.402], [-3.779, 1.782, -4.405], [-2.524, 6.229, -4.397], [-1.261, 1.785, -4.401], [-6.291, 1.781, -4.408], [0.002, 2.664, -4.407], [1.261, 5.339, -4.406], [-3.78, 5.334, -4.406], [-2.518, 0.0, -3.147], [-1.259, 4.451, -3.147], [-2.518, 3.561, -3.147], [-3.777, 0.89, -3.147], [-7.553, 0.0, -3.147], [1.259, 4.451, -3.147], [0.0, 3.561, -3.147], [-1.259, 0.89, -3.147], [-5.036, 0.0, -3.147], [-3.777, 4.451, -3.147], [-5.036, 3.561, -3.147], [-6.294, 0.89, -3.147], [-1.259, 1.78, -1.888], [0.0, 6.231, -1.888], [-1.259, 5.341, -1.888], [-2.518, 2.67, -1.888], [-6.294, 1.78, -1.888], [-5.036, 6.231, -1.888], [1.259, 5.341, -1.888], [0.0, 2.67, -1.888], [-3.777, 1.78, -1.888], [-2.518, 6.231, -1.888], [-3.777, 5.341, -1.888], [-5.036, 2.67, -1.888], [0.0, 3.561, -0.629], [-1.259, 0.89, -0.629], [-2.518, 0.0, -0.629], [-1.259, 4.451, -0.629], [-5.036, 3.561, -0.629], [-6.294, 0.89, -0.629], [0.0, 0.0, -0.629], [1.259, 4.451, -0.629], [-2.518, 3.561, -0.629], [-3.777, 0.89, -0.629], [-5.036, 0.0, -0.629], [-3.777, 4.451, -0.629], [1.259, 5.341, 0.629], [0.0, 2.67, 0.629], [-1.259, 1.78, 0.629], [0.0, 6.231, 0.629], [-3.777, 5.341, 0.629], [-5.036, 2.67, 0.629], [-6.294, 1.78, 0.629], [-5.036, 6.231, 0.629], [-1.259, 5.341, 0.629], [-2.518, 2.67, 0.629], [-3.777, 1.78, 0.629], [-2.518, 6.231, 0.629], [-7.553, 0.0, 1.888], [1.259, 4.451, 1.888], [0.0, 3.561, 1.888], [-1.259, 0.89, 1.888], [-5.036, 0.0, 1.888], [-3.777, 4.451, 1.888], [-5.036, 3.561, 1.888], [-6.294, 0.89, 1.888], [-2.518, 0.0, 1.888], [-1.259, 4.451, 1.888], [-2.518, 3.561, 1.888], [-3.777, 0.89, 1.888], [-6.294, 1.78, 3.147], [-5.036, 6.231, 3.147], [1.259, 5.341, 3.147], [0.0, 2.67, 3.147], [-3.777, 1.78, 3.147], [-2.518, 6.231, 3.147], [-3.777, 5.341, 3.147], [-5.036, 2.67, 3.147], [-1.259, 1.78, 3.147], [0.0, 6.231, 3.147], [-1.259, 5.341, 3.147], [-2.518, 2.67, 3.147], [-6.291, 0.882, 4.408], [-0.004, 3.563, 4.396], [-5.036, 3.566, 4.398], [-5.028, -0.004, 4.4], [-0.001, 7.108, 4.409], [2.51, 7.115, 4.406], [-3.771, 0.887, 4.408], [-3.775, 4.442, 4.398], [-1.256, 4.452, 4.413], [-1.27, 0.883, 4.412], [1.252, 4.444, 4.417], [-2.516, 3.564, 4.416], [-5.032, 2.674, 5.637], [-0.007, 2.682, 5.65], [-3.775, 1.805, 5.649], [-6.298, 1.814, 5.662], [-1.253, 1.795, 5.667], [-5.042, 6.185, 5.672], [-2.517, 6.21, 5.667], [-3.774, 5.348, 5.666], [-1.263, 5.339, 5.682], [-0.002, 6.216, 5.699], [-2.513, 2.664, 5.694], [1.254, 5.31, 5.719], [-6.306, 0.821, 6.816], [-7.532, 0.014, 6.827], [-5.059, 0.042, 6.831], [-2.521, 0.044, 6.872], [-3.775, 4.424, 6.853], [-4.985, 3.542, 6.908], [-1.211, 0.875, 6.907], [-2.539, 3.62, 6.958], [-3.815, 0.892, 6.901], [-0.036, 3.534, 6.921], [-1.269, 4.439, 6.92], [1.266, 4.356, 6.99], [-4.374, 2.288, 8.274], [-0.493, 2.252, 8.319], [-1.481, 5.182, 8.696], [-3.832, 6.879, 8.852], [1.428, 4.976, 8.854], [-2.482, 0.375, 9.001], [-2.455, 3.139, 9.154], [-6.159, 2.766, 9.525], [-0.482, 1.498, 10.484], [-4.29, 1.571, 10.493], [-1.955, 6.438, 10.784], [1.757, 6.401, 10.795], [-0.266, 4.335, 11.116], [-4.185, 4.303, 11.214], [-6.178, 2.18, 11.627], [-2.35, 2.299, 11.38], [-3.857, 7.106, 11.761], [-0.076, 7.248, 11.823], [-2.033, 5.843, 12.972], [1.76, 5.899, 12.999], [-6.078, 3.709, 13.334], [-2.279, 3.664, 13.246], [-4.359, 1.576, 13.644], [-0.56, 1.581, 13.665], [-3.876, 6.618, 13.99], [-0.131, 6.555, 13.961], [-4.128, 4.426, 14.226], [-0.391, 4.37, 14.317], [-2.338, 3.075, 15.417], [-6.019, 3.1, 15.495], [-6.351, 0.891, 15.867], [-2.582, 0.912, 15.729]]}}], "notes_on_the_results": {"notes": ["the search could add or remove atoms at the chemical potentials given, as if from a reservoir, and the interface energy includes what that gained; had the two crystals been their only source, with pure elements left over, the same cells would give 5.44 J/m², or less if those elements reacted in turn"]}, "run_times": ["structure search with the learned potential PET-MAD, 5 runs (194 to 235 atoms): 1,085 to 1,384 s each on 16 vCPUs (AMD EPYC, Intel Xeon).", "r²SCAN relaxation in our DFT code, 3 runs (201 to 235 atoms): 267 to 1,461 s each on 16 vCPUs (Intel Xeon).", "r²SCAN single point in our DFT code (209 atoms): 1,145 s on 16 vCPUs (Intel Xeon).", "r²SCAN single point in our DFT code, 2 runs (201 to 235 atoms): 148 to 578 s each on 16 vCPUs (Intel Xeon)."]}